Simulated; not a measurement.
{"material": "amorphous SiO₂/largely crystalline HfO₂ with an oxide layer of 50% Ba and 50% Th", "family": "dipole layers between amorphous silica and largely crystalline hafnia", "design": {"dopant": "Ba", "codopant": "Th", "share": 50}, "added_cations_1e14_per_cm2": {"Ba": 3.63, "Th": 3.63}, "method": "Learned potentials made this structure. NEP89 quenched the two films, and PET-MAD relaxed them, and then, with every mass set to 25 u, melted the middle of the stack at 5000 K, held it at 3200 K for 4.5 ps, cooled it to 1400 K in 9 ps and then to 100 K, and relaxed it. r²SCAN at 500 eV (PAW, Γ point, dipole correction) then relaxed it for up to 12 steps, towards 0.12 eV/Å. Atoms tagged 0 stayed where the potentials put them, and those tagged 2 moved as one body. The undoped stacks' and crystalline oxides' values were calculated beforehand in the DFT code, with the same PAW files. A threshold shift is the vacuum step of a blank, which is the same stack with a layer of HfO₂, less this stack's.", "check_against_measurements": "This method missed its check: for six elements, differences between mean shifts were 0.32 V off, where 0.25 was allowed and predicting no change gives 0.44. That supports a large change's direction, and not its size. The other quantities are unchecked. No measured shift was compared for Ba. No measured shift was compared for Th.", "limits": "There is no silicon channel, gate metal or fixed charge, and the layer was put at the interface by hand. The potentials have no explicit long-range electrostatics. PET-MAD's energies favour large dipoles more than r²SCAN's do, so it probably exaggerates differences between layers. The slab's free faces can set its gap. The melt's height is fixed by an assumed volume for each oxide, which the added thickness mostly repeats.", "note": "This is one small glass. Its step scatters from glass to glass by 0.6 to 1.2 V, depending on the layer, so only the mean of many is a prediction. A state's shares are as the DFT code divides it among the atoms, and another division would give other shares.", "zero_of_the_shifts": "The blank only adds HfO₂ to HfO₂, which should shift nothing, yet its vacuum step lies 0.26 ± 0.05 V from that of the stack with no layer, for an unknown cause. So the zero of these shifts is unsure by about that much, and those from the blank were mostly more negative than the measured ones.", "threshold_shift_of_all_cells_V": {"mean": -1.018, "standard_error": 0.074, "cells": 128, "mean_from_the_stack_with_no_layer": -0.753}, "r2SCAN": {"vacuum_step_hafnia_less_silica_eV": -0.793, "slab_gap_eV": 3.782, "highest_filled_state_shares": {"O": 0.95, "Si": 0.05, "Hf": 0.0, "Ba": 0.0, "Th": 0.0}, "lowest_empty_state_shares": {"O": 0.46, "Si": 0.01, "Hf": 0.47, "Ba": 0.02, "Th": 0.04}, "threshold_shift_V": -1.206, "largest_force_left_eV_per_angstrom": 0.78, "dopants": {"Ba": {"effective_coordination_number": 4.92, "oxygen_bond_angstrom": 2.7, "share_of_its_oxygens_on_Si": 0.69, "share_of_its_oxygens_on_Hf": 0.31}, "Th": {"effective_coordination_number": 5.72, "oxygen_bond_angstrom": 2.327, "share_of_its_oxygens_on_Si": 0.19, "share_of_its_oxygens_on_Hf": 0.81}}, "Si_O_Si_bridges": 43, "oxygens_on_one_Si": 10, "O_O_bonds": 0}, "HSE06_on_that_structure": {"vacuum_step_hafnia_less_silica_eV": -0.884, "slab_gap_eV": 4.837}, "structure_from_the_learned_potentials": {"cell_angstrom": [10.5, 10.5, 30.0], "elements": "O O O O Si O O Si O O O Si O O Si O O Si O O O O O O O O O O Si O Si O Si O O Si O Si O O O O Si O Si O O Si O O Si Si Si O O Si O O O O O Si Si O Si Si O Si Si Si O O O O O O O O O O O Hf Hf O Hf Hf O O O O O O O O O O O O O Hf O Hf O Hf O O O Hf O O O O Hf O O O O O Hf O Hf O Hf Hf Hf Hf Hf Hf Hf Hf O O O Hf Hf O O Hf O O O Hf O Hf O Ba Th O Th Ba O O O O O O Th O O O Ba Th Ba O", "tags": "10111101010011110011001101001001100010001001010101010111000000010100100111211111222121211122212122222212121112221111221211211111212212222222111211111111111111111111", "positions_angstrom": [[1.227, 2.074, 9.794], [8.316, 8.392, 5.515], [5.152, 2.955, 11.655], [2.3, 0.9, 11.929], [1.674, 2.308, 11.323], [8.504, 3.93, 12.072], [6.318, 6.711, 5.337], [4.181, 3.534, 10.503], [1.421, 1.264, 5.591], [6.56, 1.31, 9.681], [6.534, 1.057, 6.016], [5.37, 5.598, 6.028], [5.531, 8.031, 11.162], [4.205, 4.952, 9.668], [7.596, 0.438, 10.528], [0.282, 2.744, 12.056], [9.181, 1.003, 5.657], [1.27, 0.757, 8.888], [7.352, 0.125, 14.344], [8.851, 9.517, 16.211], [0.269, 9.429, 5.791], [5.67, 9.144, 5.823], [9.877, 6.237, 12.796], [3.592, 7.527, 9.256], [2.613, 5.385, 7.632], [7.271, 6.272, 12.652], [7.86, 4.992, 8.193], [8.038, 2.604, 7.373], [6.499, 6.727, 14.075], [3.978, 0.631, 5.791], [2.709, 4.539, 6.247], [8.913, 5.933, 10.368], [4.225, 8.508, 10.505], [3.137, 3.019, 6.544], [5.168, 0.045, 8.089], [8.206, 8.943, 8.416], [1.251, 10.01, 9.916], [0.126, 0.5, 6.174], [1.202, 4.577, 5.655], [2.591, 0.856, 7.961], [2.709, 3.54, 11.326], [9.595, 8.329, 7.837], [6.825, 8.054, 6.098], [2.904, 8.69, 11.525], [2.78, 1.459, 6.46], [4.2, 2.328, 9.366], [8.992, 4.563, 5.853], [8.656, 5.61, 12.004], [10.44, 6.802, 5.863], [4.362, 10.292, 10.387], [10.389, 5.257, 6.336], [1.723, 9.83, 11.499], [3.793, 6.082, 8.472], [8.871, 1.367, 10.96], [9.555, 3.535, 9.728], [7.428, 9.455, 15.438], [3.939, 5.173, 5.36], [8.042, 10.459, 7.85], [7.034, 8.044, 7.727], [0.086, 0.824, 7.786], [4.993, 6.322, 7.429], [9.786, 8.22, 6.222], [7.77, 4.099, 6.843], [8.145, 9.429, 9.983], [9.235, 4.966, 9.062], [4.995, 0.92, 9.392], [6.305, 4.276, 6.185], [5.329, 0.082, 6.466], [9.41, 2.88, 11.172], [7.97, 1.132, 6.738], [10.423, 5.112, 7.97], [0.625, 9.326, 12.496], [4.678, 6.785, 20.978], [4.264, 10.336, 14.636], [5.828, 7.028, 24.609], [4.634, 7.008, 17.112], [7.524, 4.987, 17.656], [9.967, 3.518, 21.062], [9.912, 0.008, 21.004], [3.64, 10.055, 17.307], [8.59, 1.776, 22.847], [1.87, 8.773, 24.235], [4.457, 0.024, 23.136], [7.761, 8.508, 18.97], [9.704, 3.526, 23.136], [8.471, 3.329, 18.207], [5.869, 5.271, 22.653], [7.327, 6.74, 20.788], [9.789, 1.852, 18.931], [4.606, 0.145, 21.053], [8.27, 7.022, 24.662], [3.018, 0.024, 24.66], [3.341, 5.274, 22.848], [4.561, 1.624, 18.952], [0.577, 7.026, 24.607], [1.85, 0.267, 20.152], [5.828, 3.524, 24.611], [0.62, 8.772, 22.65], [3.018, 3.524, 24.663], [1.87, 5.274, 24.235], [8.269, 0.023, 24.66], [7.122, 8.773, 24.237], [1.105, 5.293, 15.578], [1.87, 1.772, 24.236], [6.874, 0.083, 11.894], [0.618, 5.274, 22.649], [2.463, 8.283, 19.626], [6.256, 5.141, 20.63], [7.209, 3.355, 20.0], [3.341, 1.775, 22.847], [8.592, 8.773, 22.846], [8.59, 5.275, 22.846], [3.941, 6.985, 19.108], [10.466, 9.113, 18.606], [10.3, 7.158, 20.919], [1.982, 3.165, 20.129], [8.269, 3.525, 24.663], [5.868, 1.766, 22.654], [5.785, 5.301, 16.874], [0.618, 1.765, 22.651], [5.918, 1.739, 20.558], [10.223, 4.715, 18.376], [7.121, 1.772, 24.238], [6.58, 8.596, 20.506], [4.121, 8.594, 15.733], [0.506, 1.788, 20.517], [3.583, 3.582, 18.883], [0.81, 3.937, 16.862], [4.455, 3.525, 23.14], [0.649, 8.958, 20.42], [3.018, 7.023, 24.661], [5.869, 8.772, 22.653], [2.384, 2.856, 17.433], [9.707, 0.025, 23.134], [7.121, 5.274, 24.238], [3.341, 8.774, 22.846], [0.578, 3.526, 24.605], [4.456, 7.026, 23.137], [5.828, 0.025, 24.609], [0.577, 0.024, 24.607], [6.559, 5.397, 15.007], [3.576, 10.183, 19.33], [4.713, 3.512, 20.954], [9.707, 7.024, 23.134], [5.113, 5.219, 18.961], [8.748, 8.789, 12.526], [0.748, 5.22, 20.321], [2.55, 5.449, 18.836], [5.071, 1.302, 16.516], [1.929, 6.601, 13.333], [4.823, 3.608, 17.034], [2.328, 8.075, 15.368], [5.012, 7.364, 14.224], [5.039, 8.736, 19.245], [5.517, 2.219, 14.531], [7.274, 1.846, 17.429], [8.586, 10.358, 18.371], [7.48, 7.927, 14.71], [6.178, 9.606, 16.465], [9.61, 3.044, 16.43], [8.052, 2.75, 14.524], [5.055, 0.89, 12.885], [0.116, 7.575, 16.552], [7.134, 0.182, 20.275]]}, "structure_after_r2SCAN": {"cell_angstrom": [10.5, 10.5, 30.0], "elements": "O O O O Si O O Si O O O Si O O Si O O Si O O O O O O O O O O Si O Si O Si O O Si O Si O O O O Si O Si O O Si O O Si Si Si O O Si O O O O O Si Si O Si Si O Si Si Si O O O O O O O O O O O Hf Hf O Hf Hf O O O O O O O O O O O O O Hf O Hf O Hf O O O Hf O O O O Hf O O O O O Hf O Hf O Hf Hf Hf Hf Hf Hf Hf Hf O O O Hf Hf O O Hf O O O Hf O Hf O Ba Th O Th Ba O O O O O O Th O O O Ba Th Ba O", "tags": "10111101010011110011001101001001100010001001010101010111000000010100100111211111222121211122212122222212121112221111221211211111212212222222111211111111111111111111", "positions_angstrom": [[1.284, 2.07, 9.787], [8.316, 8.392, 5.515], [5.252, 3.012, 11.686], [2.243, 0.804, 11.936], [1.731, 2.244, 11.322], [8.461, 3.609, 11.977], [6.318, 6.711, 5.337], [4.278, 3.51, 10.549], [1.421, 1.264, 5.591], [6.476, 1.057, 9.904], [6.534, 1.057, 6.016], [5.37, 5.598, 6.028], [5.322, 8.451, 11.448], [4.2, 4.936, 9.653], [7.694, 0.318, 10.623], [0.321, 2.711, 12.005], [9.181, 1.003, 5.657], [1.27, 0.757, 8.888], [7.027, -0.86, 14.481], [8.748, 8.557, 16.212], [0.269, 9.429, 5.791], [5.67, 9.144, 5.823], [9.726, 5.842, 12.947], [3.655, 7.5, 9.33], [2.613, 5.385, 7.632], [7.084, 5.775, 12.503], [7.86, 4.992, 8.193], [8.038, 2.604, 7.373], [6.318, 5.929, 13.993], [3.978, 0.631, 5.791], [2.709, 4.539, 6.247], [8.921, 5.813, 10.44], [4.016, 8.537, 10.57], [3.137, 3.019, 6.544], [5.168, 0.045, 8.089], [8.206, 8.943, 8.416], [1.207, 9.985, 9.856], [0.126, 0.5, 6.174], [1.202, 4.577, 5.655], [2.591, 0.856, 7.961], [2.753, 3.482, 11.345], [9.595, 8.329, 7.837], [6.825, 8.054, 6.098], [2.685, 8.644, 11.552], [2.78, 1.459, 6.46], [4.231, 2.298, 9.394], [8.992, 4.563, 5.853], [8.569, 5.265, 12.014], [10.44, 6.802, 5.863], [4.112, 10.248, 10.279], [10.389, 5.257, 6.336], [1.522, 9.804, 11.483], [3.793, 6.082, 8.472], [9.018, 1.245, 10.704], [9.606, 3.506, 9.649], [7.279, 8.442, 15.54], [3.939, 5.173, 5.36], [8.042, 10.459, 7.85], [7.034, 8.044, 7.727], [0.086, 0.824, 7.786], [4.993, 6.322, 7.429], [9.786, 8.22, 6.222], [7.77, 4.099, 6.843], [8.123, 9.308, 10.015], [9.235, 4.966, 9.062], [4.941, 0.859, 9.425], [6.305, 4.276, 6.185], [5.329, 0.082, 6.466], [9.483, 2.748, 11.042], [7.97, 1.132, 6.738], [10.423, 5.112, 7.97], [0.259, 9.488, 12.339], [4.776, 5.689, 20.884], [4.137, 9.43, 14.607], [5.911, 5.88, 24.532], [4.485, 5.935, 16.968], [7.48, 3.769, 17.281], [9.985, 2.367, 20.982], [9.943, -1.133, 20.887], [3.547, 9.023, 17.251], [8.673, 0.628, 22.769], [1.953, 7.625, 24.158], [4.54, -1.123, 23.059], [7.76, 7.361, 18.893], [9.787, 2.378, 23.059], [8.42, 2.188, 18.053], [5.951, 4.123, 22.576], [7.383, 5.569, 20.696], [9.842, 0.776, 18.81], [4.64, -0.967, 20.974], [8.352, 5.874, 24.584], [3.101, -1.124, 24.582], [3.424, 4.127, 22.77], [4.57, 0.52, 18.873], [0.66, 5.878, 24.53], [1.864, -0.864, 20.074], [5.911, 2.376, 24.534], [0.703, 7.624, 22.573], [3.101, 2.376, 24.586], [1.952, 4.126, 24.158], [8.352, -1.124, 24.582], [7.205, 7.625, 24.159], [0.991, 4.12, 15.437], [1.953, 0.624, 24.158], [7.223, 0.132, 12.128], [0.701, 4.127, 22.572], [2.523, 7.165, 19.609], [6.27, 4.021, 20.54], [7.228, 2.263, 19.868], [3.424, 0.627, 22.77], [8.675, 7.625, 22.769], [8.672, 4.127, 22.768], [3.971, 5.884, 19.01], [10.505, 7.877, 18.536], [10.344, 6.016, 20.871], [1.995, 2.047, 20.083], [8.352, 2.378, 24.586], [5.951, 0.618, 22.576], [5.674, 4.221, 16.708], [0.701, 0.617, 22.574], [5.95, 0.61, 20.461], [10.198, 3.593, 18.212], [7.204, 0.624, 24.16], [6.575, 7.412, 20.423], [3.916, 7.631, 15.698], [0.537, 0.656, 20.437], [3.562, 2.475, 18.81], [0.71, 2.729, 16.701], [4.538, 2.377, 23.062], [0.709, 7.804, 20.342], [3.101, 5.876, 24.584], [5.952, 7.624, 22.576], [2.304, 1.776, 17.399], [9.79, -1.123, 23.057], [7.204, 4.126, 24.16], [3.424, 7.626, 22.769], [0.661, 2.378, 24.528], [4.539, 5.878, 23.059], [5.911, -1.123, 24.532], [0.66, -1.124, 24.53], [6.348, 4.504, 14.787], [3.595, 9.073, 19.272], [4.766, 2.388, 20.874], [9.789, 5.877, 23.057], [5.183, 4.161, 18.816], [8.647, 8.367, 12.652], [0.715, 4.069, 20.222], [2.584, 4.337, 18.877], [5.118, 0.23, 16.456], [1.91, 5.417, 13.41], [4.717, 2.546, 16.925], [2.14, 7.035, 15.332], [4.843, 6.57, 14.102], [5.058, 7.621, 19.137], [5.407, 1.322, 14.472], [7.238, 0.638, 17.487], [8.652, 9.246, 18.446], [7.368, 6.977, 14.756], [6.006, 8.479, 16.528], [9.497, 1.868, 16.253], [7.921, 1.908, 14.26], [4.969, -0.023, 12.873], [-0.221, 6.37, 16.444], [7.162, -0.974, 20.258]]}, "run_times": ["melt and quench of 2 cells with the learned potential PET-MAD, 64 runs (164 atoms): 2,105 to 6,146 s each on 4 vCPUs (AMD EPYC, Intel Xeon).", "r²SCAN relaxation, 128 runs (164 atoms): 163 to 2,644 s each on 16 vCPUs (AMD EPYC, Intel Xeon).", "HSE06 single point, 4 runs (164 atoms): 470 to 730 s each on 16 vCPUs (AMD EPYC, Intel Xeon)."]}